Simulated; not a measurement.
{"formula": "ReB2", "space_group": "P6_3/mmc", "property": "the elastic constants, and the bulk, shear and Young's moduli", "method": {"name": "small strains, starting from the crystal as relaxed in rVV10", "program": "VASP 6.6.1", "run_in": "rVV10", "as_run": ["VASP strained the relaxed crystal, in rVV10."], "in_general": "The cell is strained slightly along each independent direction, its atoms are relaxed, and the elastic constants are read from the stresses, in the ground state's own method and magnetic order. The moduli are Hill's means for a dense polycrystal at 0 K. They say how a perfect crystal gives at first, and nothing of when it yields or breaks. Our DFT code, VASP or ABINIT gives the forces and stresses, and our own scripts fit the constants to them. Outside our DFT code they also relax the atoms, and they correct VASP's stress for its cutoff."}, "notes": ["VASP strained the relaxed crystal, in rVV10."], "values": {"bulk_modulus_in_GPa": 329, "shear_modulus_in_GPa": 269, "Young's_modulus_in_GPa": 634}, "structure": {"cell": {"a": 2.925, "c": 7.542}, "sites": [["Re", "2c", "1/3", "2/3", 0.25], ["B", "4f", "1/3", "2/3", 0.5468]], "relaxed_in": "rVV10", "starting_structure": "a measured one from the Crystallography Open Database"}, "notes_on_the_results": {"notes": ["Elastic constants in GPa (atoms relaxed under strains of about 2%, x along a and y in the plane of a and b): C₁₁ = 629, C₁₂ = 146, C₁₃ = 117, C₃₃ = 991, C₄₄ = 252.", "A polycrystal, by Hill's mean: bulk modulus 329 GPa, shear modulus 269 GPa, Young's modulus 634 GPa, Poisson's ratio 0.18."]}, "run_times": {"this_calculation": ["The learned potential PET-OMat, finite-difference Hessian to precondition DFT's relaxation, 4 runs (6 atoms): 9 to 10 s each on 4 vCPUs (AMD EPYC), summing to 37 s.", "VASP, rVV10 relaxation in a fixed cell for the elastic constants, 4 runs (6 atoms, 4,761 k-points, 3 steps): 2.2 to 12 min each on 16 vCPUs, summing to 27 min.", "Together these used 7.1 vCPU-hours."]}}